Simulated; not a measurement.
{"formula": "SrWON2", "space_group": "P1", "property": "point defect", "of": {"defect": "Nb on W's site", "site": ["W", "1a", 0.6352, 0.6164, 0.1075]}, "method": {"name": "r²SCAN supercell at one k-point, searched from several starting structures in PBEsol, relaxed in VASP, given its energies by single points in our DFT code, corrected for its size, and set against HSE06's band edges", "program": "VASP 6.6.1 for the supercells' structures, with our DFT code for their energies, our DFT code for the band edges and the permittivity, and pydefect 0.10.1 for the correction", "known_error": "Twenty-four acceptors' levels were 0.26 eV from measured ones on average, and mostly too deep; formation energies were 0.5 eV off for Schottky and Frenkel pairs, nearly all in halides, and a like calculation of neutral oxygen vacancies was 0.8 eV off. All those tests but the oxygen vacancies' had VASP's energies for the supercells, and not our DFT code's. The cells weren't relaxed again in our DFT code, which would usually change the energies only slightly."}, "notes": ["Where Nb has a partly filled d or f shell, its levels are less sure, since r²SCAN misplaces such a shell.", "Only the nearest neighbours are listed, so longer bonds may be left out."], "caution": "Some of these results are doubtful; see the notes after them.", "values": {"host_band_gap_eV": 1.41, "stable_charges": [0, -1], "transition_levels": [{"charges": "0/-1", "above_valence_band_eV": 0.01, "below_conduction_band_eV": 1.4, "kind": "shallow acceptor"}], "formation_energy_with_fermi_level_at_valence_band_top_eV": {"0": 1.69, "-1": 1.69}, "formation_energy_with_fermi_level_in_mid_gap_eV": 0.99, "growth_for_these_energies": {"chemical_potentials_from_elements_at_0_K_eV": {"Nb": -2.19, "W": -0.61}, "in_equilibrium_with": ["solid W₂N₃ from the Materials Project", "solid Sr₃W₂N₆ (structure by analogy)", "solid Sr₂W₂O₃N₃ from our own calculations", "solid Nb₅N₆ from the Materials Project"]}}, "structure": {"cell": {"a": 5.613, "b": 5.664, "c": 9.802, "alpha": 74.53, "beta": 73.71, "gamma": 60.72}, "sites": [["Sr", "1a", 0, 0, 0], ["Sr", "1a", 0.2345, 0.2729, 0.2445], ["Sr", "1a", 0.4874, 0.5349, 0.4836], ["Sr", "1a", 0.7432, 0.7678, 0.7451], ["W", "1a", 0.1028, 0.1576, 0.6115], ["W", "1a", 0.386, 0.3946, 0.8575], ["W", "1a", 0.6352, 0.6164, 0.1075], ["W", "1a", 0.8409, 0.9211, 0.3731], ["O", "1a", 0.2469, 0.7507, 0.2658], ["O", "1a", 0.2693, 0.1867, 0.7797], ["O", "1a", 0.4949, 0.0039, 0.036], ["O", "1a", 0.773, 0.7159, 0.2675], ["N", "1a", 0.0091, 0.5044, 0.5214], ["N", "1a", 0.2609, 0.7146, 0.7431], ["N", "1a", 0.4762, 0.5272, 0.0013], ["N", "1a", 0.5114, 1.0057, 0.5053], ["N", "1a", 0.7396, 0.2472, 0.2466], ["N", "1a", 0.7596, 0.2258, 0.7665], ["N", "1a", 0.9836, 0.507, 1.0007], ["N", "1a", 0.9972, 0.029, 0.4967]], "relaxed_in": "r²SCAN", "starting_structure": "a calculated one from the Open Quantum Materials Database"}, "ground_state": {"method": "r²SCAN", "program": "our DFT code", "energy_above_hull_meV_per_atom": 0, "magnetic_order": "none"}, "notes_on_the_results": {"notes": ["Charges from +1 to −1 were calculated, in a supercell of 60 atoms whose images lie 9.7 Å apart. There, at one mean-value k-point, away from Γ, VASP relaxed twelve defect structures with PBEsol, and then, with r²SCAN, the best at each charge that the defect held. A relaxation stops, often at its first step in the second functional, once it is predicted to gain under 4 meV more in the first or 8 meV in the second, and that gain is counted. One that runs out of steps may have up to 50 meV left. The size correction (after Kumagai and Oba) uses a static permittivity of 26 to 74 by axis. Of three sites it is on the one that is lowest at a charge of −1, by 0.04 and 0.24 eV in PBEsol. Its other charges were started only there, and on another site its levels may differ. Of the four sites that W has, only three were calculated.", "Aligned by the mean electrostatic potential, HSE06's valence-band top lies 0.45 eV below r²SCAN's, and its conduction-band bottom 0.13 eV above r²SCAN's, whose gap is 0.82 eV with the supercell's settings. These values leave out spin–orbit coupling, which narrows the ground state's gap by 0.02 eV. Unless it is said below, a deep level stays put while those edges move, so its depth changes by that edge's shift.", "The formation energies and levels are from single points in our DFT code with r²SCAN, at the same k-point, on the structures that VASP relaxed: the perfect cell's and the defect's at charges of +1, 0 and −1. The elements' energies are our DFT code's too, as the chemical potentials are. The structures, the spins, the orbitals that decide which states count and the band masses are VASP's. So are r²SCAN's own gap and band edges above.", "The level (0/−1) is shallow: no deeper state of its hole was found by a search that began in PBEsol, and a hydrogen-like model with a calculated band mass of 0.96 free-electron masses binds it by under 0.01 eV.", "At a charge of −1, it has 3 N at 1.92 to 2.15 Å and 3 O at 2.02 to 2.22 Å, where W had 3 N at 1.82 to 2.07 Å and 3 O at 1.93 to 2.23 Å.", "By these energies the crystal can't form from N₂ and O₂ at 1000 K and 1 bar (−1.03 eV for N and −1.10 eV for O), so the growth that needs the least of those gases is taken, whether or not it is the best.", "With the Fermi level at the valence-band top, the formation energy is 3.53 eV at a charge of +1. By these runs that charge is never stable, and in a larger cell the defect may not keep it.", "The remaining notes are on the crystal's structure and ground state.", "At its size, the gap in r²SCAN is typically 20 to 40% too narrow, by our tests, and can be under half the real one."]}, "run_times": {"this_property": ["Our DFT code, r²SCAN single point (20 atoms, 32 k-points): 16 s on 4 vCPUs (AMD EPYC).", "Our DFT code, HSE06 single point with band energies (20 atoms, 75 k-points, bands at 1 k-point): 3.2 min on 32 vCPUs (AMD EPYC).", "Our DFT code, r²SCAN single point with band energies (20 atoms, 75 k-points, bands at 4 k-points): 12 s on 16 vCPUs (AMD EPYC).", "Our DFT code, r²SCAN DFPT Γ-point phonons, permittivity and Born charges with their ground state (20 atoms, 108 k-points, further k-points of its own for the field's response): 4.7 min on 16 vCPUs (AMD EPYC).", "pydefect, finite-size charge corrections, 15 runs: 2 to 3 s each on 4 vCPUs (Intel Xeon), summing to 32 s.", "Our DFT code, r²SCAN single point, 4 runs (60 atoms, 1 k-point): from 27 s to 84 s (spin-polarised) on 4 vCPUs (Intel Xeon), summing to 3.3 min.", "Its runs, timed or not, include those on the perfect crystal, and any on an element, but not those behind its hull of competing phases."]}}